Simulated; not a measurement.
{"formula": "HfTi2Zn9", "space_group": "R-3m", "property": "electric field gradients and quadrupole couplings", "method": {"name": "r²SCAN", "program": "dft", "known_error": "In our tests on 74 crystals, none a known magnet or with a U, 83 quadrupole couplings lay typically 10% from the measured ones, but small ones can be far off, and in four salts with nearly degenerate d orbitals Fe's Mössbauer splittings were mostly 1.6 to 3 times too large."}, "notes": ["The gradients are for atoms at rest. Vzz is the tensor's principal value of largest size. A coupling is the size of eQVzz/h, for the isotope's tabulated quadrupole moment Q (Stone, IAEA, INDC(NDS)-0833, 2021). A site's number counts its element's sites in the structure's order.", "Spin–orbit coupling is left out, which can move the gradients at and beside Hf. In our tests it moved some heavy elements' by next to nothing, and Bi's in Bi₂Se₃ by over half.", "The gradients are those of the magnetic state, whose order, uneven filling of the orbitals or slight distortion can give a site a gradient or an asymmetry that the structure's symmetry forbids. Where it makes a site's atoms differ, the largest is given. An NQR line leaves out the hyperfine field of that order, which would split it.", "The remaining notes are on the crystal's structure and ground state.", "r²SCAN can give a metal moments that are too large, or that the real one lacks, and can choose the wrong order."], "caution": "Some of these results are doubtful; see the notes after them.", "structure": {"cell": {"a": 5.042, "c": 24.401}, "sites": [["Hf", "3a", 0, 0, 0], ["Ti", "6c", 0, 0, 0.1453], ["Zn", "3b", 0, 0, 0.5], ["Zn", "6c", 0, 0, 0.3346], ["Zn", "18h", 0.1635, 0.8365, 0.2481]], "relaxed_in": "r²SCAN", "starting_structure": "a calculated one from the Alexandria database"}, "values": {"sites": {"Hf": {"Vzz_1e21_V_per_m2": 0.73, "asymmetry": 0.0, "isotope": "177Hf", "quadrupole_coupling_size_MHz": 59.8, "highest_NQR_line_MHz": 12.8}, "Ti": {"Vzz_1e21_V_per_m2": 0.13, "asymmetry": 0.0, "isotope": "49Ti", "quadrupole_coupling_size_MHz": 0.759, "highest_NQR_line_MHz": 0.163}, "Zn1": {"Vzz_1e21_V_per_m2": 1.77, "asymmetry": 0.0, "Vzz_axis": "along c", "isotope": "67Zn", "quadrupole_coupling_size_MHz": 5.21, "highest_NQR_line_MHz": 1.56}, "Zn2": {"Vzz_1e21_V_per_m2": -2.09, "asymmetry": 0.0, "Vzz_axis": "along c", "isotope": "67Zn", "quadrupole_coupling_size_MHz": 6.17, "highest_NQR_line_MHz": 1.85}, "Zn3": {"Vzz_1e21_V_per_m2": 0.87, "asymmetry": 0.66, "Vzz_axis": "at 43° to its shortest bond (to Zn)", "isotope": "67Zn", "quadrupole_coupling_size_MHz": 2.57, "highest_NQR_line_MHz": 0.718}}}, "ground_state": {"method": "r²SCAN", "program": "dft", "energy_above_hull_meV_per_atom": 33, "magnetic_order": "antiferromagnetic"}, "notes_on_the_results": {"notes": ["At Hf and Ti, a coarser mesh of k-points may change the gradient by up to a quarter, or by 0.04 × 10²¹ V/m² where it is small."]}, "run_times": {"this_property": ["r²SCAN single point with electric field gradients, 2 runs (24 atoms, spin-polarised): 68 s (256 k-points) and 2.0 min (675 k-points) on 16 vCPUs (AMD EPYC)."]}}